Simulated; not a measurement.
{"formula": "Be(OH)2", "space_group": "P4_12_12", "property": "effective masses", "method": {"name": "r²SCAN without spin–orbit coupling or phonons, as the bare bands' conductivity masses, averaged over each edge's carriers at 300 K", "program": "The DFT code and BoltzTraP2 26.3.1", "known_error": "We have no test on bands as narrow as its holes', whose masses depend strongly on the functional, and whose real carriers often hop as small polarons, while in our tests the electrons' masses of 12 semiconductors were 8% off HSE06's."}, "notes": ["A carrier's mass is the harmonic mean over directions.", "The distance to the next band is the least at one k-point, among the states within 0.1 eV of the edge.", "The remaining notes are on the crystal's structure and ground state.", "A real form can lie above another if it is made at high pressure or temperature. DFT can also misrank two forms, as r²SCAN puts rutile above anatase, and hcp Co above bcc.", "The gap in r²SCAN is typically 20 to 30% too narrow, by our tests."], "structure": {"cell": {"a": 4.786, "c": 5.878}, "sites": [["Be", "4a", 0.1694, 0.1694, 0], ["O", "8b", 0.1665, 0.7742, 0.478], ["H", "8b", 0.0821, 0.7432, 0.932]], "relaxed_in": "r²SCAN", "starting_structure": "a calculated one from the Materials Project"}, "values": {"electron_mass_mₑ": 0.53, "electron_masses_by_direction_mₑ": {"in the ab plane": 0.54, "along c": 0.5}, "electron_density_of_states_mass_mₑ": 0.52, "effective_density_of_conduction_states_at_300_K_per_cm3": 9.5e+18, "conduction_bottom_at": "Γ", "distance_to_the_next_conduction_band_eV": 3.28, "hole_mass_mₑ": 7.1, "hole_masses_by_direction_mₑ": {"in the ab plane": 14, "along c": 3.5}, "hole_density_of_states_mass_mₑ": 18, "effective_density_of_valence_states_at_300_K_per_cm3": 1.9e+21, "valence_top_at": "Γ", "distance_to_the_next_valence_band_eV": 0.0}, "ground_state": {"method": "r²SCAN", "program": "dft", "energy_above_hull_meV_per_atom": 15, "magnetic_order": "none"}, "notes_on_the_results": {"notes": ["The remaining notes are on the crystal's structure and ground state.", "The crystal's relaxation began in space group P2_12_12_1 with 20 atoms in the primitive cell, and ended within 0.03 Å of the higher symmetry of space group P4_12_12.", "The crystal lies 15 meV per atom above another structure of this formula, a measured one (COD 9014803) in space group P2_12_12_1."]}, "run_times": {"this_property": ["r²SCAN single point with band energies, 2 runs (20 atoms, 64 k-points): 7 s (bands at 3 k-points) and 13 s (bands at 48 k-points) on 4 vCPUs (Intel Xeon).", "r²SCAN single point with band energies, 4 runs (20 atoms, 64 k-points): from 10 s (bands at 147 k-points) to 19 s (bands at 320 k-points) on 16 vCPUs (Intel Xeon), summing to 56 s.", "BoltzTraP2, band interpolation and Boltzmann transport (20 atoms, 5 bands, 376 irreducible k-points): 19 s on 4 vCPUs (AMD EPYC).", "Together these used 18 vCPU-minutes."]}}